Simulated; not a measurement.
{"formula": "GaS", "space_group": "P-6m2", "property": "band gap", "method": {"name": "HSE06, without phonons or spin–orbit coupling, but for the values that name the coupling", "program": "dft", "known_error": "In our tests on 150 semiconductors to which it gave 1 to 4 eV, HSE06 missed the measured gap by 0.3 eV on average, and was up to about 1 eV too narrow in ionic ones."}, "notes": ["HSE06's band edges were sought on its k-mesh, at points where the ground state's bands lie at or near their edges, and where its own levels pointed to a narrower gap. So a place that symmetry doesn't fix is usually taken from those bands, and is only rough.", "Coordinates of k are in the reciprocal axes of the conventional cell."], "structure": {"cell": {"a": 3.58, "c": 15.522}, "sites": [["Ga", "2g", 0, 0, 0.0785], ["Ga", "2h", "1/3", "2/3", 0.4215], ["S", "2g", 0, 0, 0.3525], ["S", "2i", "2/3", "1/3", 0.1475]], "relaxed_in": "r²SCAN+rVV10", "starting_structure": "a calculated one from the Alexandria database"}, "values": {"band_gap_eV": 2.4, "gap_type": "indirect", "valence_top_at": "Γ", "conduction_bottom_at": "near k = (0.5, 0, 0.33)", "least_direct_gap_eV": 2.73, "least_direct_gap_at": "Γ", "band_gap_with_spin_orbit_eV": 2.39}, "measured": ["Measured on GaS (P63/mmc): band gap 2.53 eV.", "Measured on GaS (phase not stated): band gap 2.5 eV (indirect, bulk).", "Measured on GaS (phase not stated): band gap 2.53 eV (single crystal, 298 K, indirect).", "Measured on GaS (P63/mmc): smallest direct gap 2.92 eV (modulated reflectance at room temperature).", "Measured on GaS (hexagonal, P63/mmc): smallest direct gap 3.05 eV."], "ground_state": {"method": "r²SCAN+rVV10", "program": "dft", "energy_above_hull_meV_per_atom": 0, "band_gap_eV": 1.91, "magnetic_order": "none"}, "notes_on_the_results": {"notes": ["The gap with spin–orbit coupling is HSE06's, less the 0.01 eV that the coupling takes from the gap in r²SCAN on this structure."]}, "run_times": {"this_property": ["HSE06 single point with band energies (8 atoms, 98 k-points, bands at 6 k-points): 27 s on 16 vCPUs (AMD EPYC).", "r²SCAN single point, 2 runs (8 atoms): 7 s (98 k-points) and 10 s (363 k-points) on 4 vCPUs (AMD EPYC).", "r²SCAN single point with band energies, 2 runs (8 atoms, 98 k-points): 8 s (bands at 12 k-points) and 11 s (bands at 53 k-points) on 4 vCPUs (AMD EPYC).", "r²SCAN+SOC single point with band energies (8 atoms, 98 k-points, with a search for the band edges over many further k-points): 15 s on 16 vCPUs (AMD EPYC).", "Together these used 14 vCPU-minutes.", "Of these, the runs added for a study of the band edges with spin–orbit coupling (methods run: r²SCAN, r²SCAN+SOC) used 6.4 vCPU-minutes.", "A calculation may also rest on runs that weren't added for it."]}}